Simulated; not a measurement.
{"formula": "Fe3Ni3Si2", "space_group": "Pmmm", "property": "orbital make-up of the electronic states", "method": {"name": "r²SCAN, with Löwdin's projections of the states", "program": "our DFT code", "known_error": "In our tests on 61 crystals, our DFT code and VASP agreed within 0.05 eV on a centre and 1 point on a share nine times in ten, but another choice of orbitals often changes a share by 10 to 60% of itself, and typically moves a centre by 0.1 eV, or by 0.3 for an early metal's d and 0.7 for a metal's p."}, "notes": ["Our DFT code projects the states on free atoms' orbitals, made orthogonal by Löwdin's method, and our own script averages over energy, so counts and shares are approximate.", "A shell's centre is the mean energy of the middle 80% of its filled states, over all its element's atoms, and its marks are the means around their 10% and 90% points. Its count includes its share of the bonds, so a formally empty shell has one too.", "Energies are from the Fermi level, and states are counted down to −12 eV, or −17 for Si 3p. A shell may have gaps between its marks, so its centre is a mean and needn't be a level. Weight in a distant band can pull a mark far out, and the centre too.", "Densities of states are of both spins, and are converged to about 5%, except beside narrow peaks and in dips. Those at the Fermi level are averaged over about 0.1 eV, so beside a steep edge they take in its tail.", "The rest of the states lies in shells that aren't named, such as most elements' outer s, or in no orbital, as between the atoms. Most metals' empty p shells aren't projected on, so their neighbours' counts and shares take in part of that weight.", "The remaining notes are on the crystal's structure and ground state.", "r²SCAN puts the magnetic metals Cr, Fe and Co too low in energy beside many of their compounds, so one that has been made can seem unstable, most of all where that element is among its competing phases.", "r²SCAN can give a metal moments that are too large, or that the real one lacks, and can choose the wrong order."], "caution": "The crystal's structure or ground state is in some doubt; see the notes after the results.", "structure": {"cell": {"a": 3.436, "b": 3.648, "c": 7.02}, "sites": [["Fe", "1a", 0, 0, 0], ["Fe", "2s", 0.5, 0, 0.2488], ["Ni", "1c", 0, 0, 0.5], ["Ni", "1f", 0.5, 0.5, 0], ["Ni", "1h", 0.5, 0.5, 0.5], ["Si", "2r", 0, 0.5, 0.2568]], "relaxed_in": "r²SCAN", "starting_structure": "a calculated one from the Materials Project"}, "values": {"filled_shells": {"Fe 3d": {"electrons_per_atom": 6.8, "centre_eV": -3.01, "lower_mark_eV": -5.3, "upper_mark_eV": -0.9}, "Ni 3d": {"electrons_per_atom": 8.9, "centre_eV": -2.45, "lower_mark_eV": -4.5, "upper_mark_eV": -1.0}, "Si 3p": {"electrons_per_atom": 3.1, "centre_eV": -5.0, "lower_mark_eV": -7.6, "upper_mark_eV": -1.7}}, "states_at_the_fermi_level_per_eV_per_atom": 0.54, "mean_states_per_eV_per_atom_in_ranges_from_the_fermi_level": {"−1.5 to 0 eV": 0.93, "−0.3 to 0 eV": 0.48, "0 to 0.3 eV": 0.52, "0 to 1.5 eV": 0.71}, "shares_at_the_fermi_level_percent": {"Fe 3d": 47, "Ni 3d": 38, "Si 3p": 8, "the rest": 6}, "states_at_the_fermi_level_per_eV_per_atom_of_its_element": {"Fe 3d": 0.68, "Ni 3d": 0.56, "Si 3p": 0.18}}, "ground_state": {"method": "r²SCAN", "program": "our DFT code", "energy_above_hull_meV_per_atom": 73, "magnetic_order": "antiferromagnetic"}, "notes_on_the_results": {"notes": ["Within 1.5 eV of the Fermi level the density of states, per eV and atom and averaged over about 0.1 eV, is highest (1.60) at −1.30 eV. Within 1.5 eV of the Fermi level it is lowest (0.43) at −0.20 eV.", "The remaining notes are on the crystal's structure and ground state.", "Another structure of this formula, one built by analogy with a form of Fe₃Co₃Si₂, in space group R3m, lies 21 meV per atom below the crystal."]}, "run_times": {"this_property": ["Our DFT code, r²SCAN single point with density of states (16 atoms, 300 k-points, 1,710-point k-mesh for the density of states, spin-polarised): 63 s on 16 vCPUs (AMD EPYC)."]}}